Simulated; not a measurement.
{"formula": "YAu2Ga3", "space_group": "C2/m", "property": "electric field gradients and quadrupole couplings", "method": {"name": "r²SCAN", "program": "dft", "known_error": "These runs use's own PAW data, which differ from the ground state's."}, "notes": ["The gradients are for atoms at rest. Vzz is the tensor's principal value of largest size. A coupling is the size of eQVzz/h, for the isotope's tabulated quadrupole moment Q (Stone, IAEA, INDC(NDS)-0833, 2021). A site's number counts its element's sites in the structure's order.", "Spin–orbit coupling is left out, which can move the gradients at and beside Au. In our tests it moved some heavy elements' by next to nothing, and Bi's in Bi₂Se₃ by over half."], "caution": "Some of these results are doubtful; see the notes after them.", "structure": {"cell": {"a": 16.445, "b": 4.29, "c": 7.192, "beta": 115.03}, "sites": [["Y", "4i", 0.1253, 0, 0.154], ["Au", "4i", 0.2208, 0, 0.7135], ["Au", "4i", 0.4978, 0, 0.1927], ["Ga", "4i", 0.0501, 0, 0.679], ["Ga", "4i", 0.3244, 0, 0.1153], ["Ga", "4i", 0.3343, 0, 0.5185]], "relaxed_in": "r²SCAN", "starting_structure": "a calculated one from the Alexandria database"}, "values": {"sites": {"Y": {"Vzz_1e21_V_per_m2": 4.54, "asymmetry": 0.18}, "Au1": {"Vzz_1e21_V_per_m2": 7.64, "asymmetry": 0.05, "Vzz_axis": "at 68° to its shortest bond (to Ga)", "isotope": "197Au", "quadrupole_coupling_size_MHz": 101, "highest_NQR_line_MHz": 50.6}, "Au2": {"Vzz_1e21_V_per_m2": 10.7, "asymmetry": 0.62, "Vzz_axis": "along c (towards a neighbouring Au)", "isotope": "197Au", "quadrupole_coupling_size_MHz": 141, "highest_NQR_line_MHz": 74.8}, "Ga1": {"Vzz_1e21_V_per_m2": -7.78, "asymmetry": 0.08, "isotope": "69Ga", "quadrupole_coupling_size_MHz": 32.2, "highest_NQR_line_MHz": 16.1}, "Ga2": {"Vzz_1e21_V_per_m2": -2.59, "asymmetry": 0.01, "isotope": "69Ga", "quadrupole_coupling_size_MHz": 10.7, "highest_NQR_line_MHz": 5.35}, "Ga3": {"Vzz_1e21_V_per_m2": 6.61, "asymmetry": 0.41, "isotope": "69Ga", "quadrupole_coupling_size_MHz": 27.3, "highest_NQR_line_MHz": 14.0}}}, "ground_state": {"method": "r²SCAN", "program": "dft", "energy_above_hull_meV_per_atom": 40, "magnetic_order": "none"}, "notes_on_the_results": {"notes": ["By Löwdin's projections in the DFT code, Au1's d orbitals hold 9.51 electrons, and dxy + dx²−y² − (dxz + dyz)/2 − dz² is 0.00, with z along the axis of Vzz; Au2's d orbitals hold 9.57 electrons, and dxy + dx²−y² − (dxz + dyz)/2 − dz² is −0.08, with z along the axis of Vzz. These counts move charge from anions to cations, so they compare only between sites with like neighbours, and to about 0.03 electron. A positive imbalance makes Vzz more positive, but uneven p orbitals, which aren't counted, often outweigh it.", "The gradient at Au1 and Au2 is less sure than the known error says. Those of linear gold(I) were 11 to 38% too small, and those of square-planar gold(III) up to 1.9 mm/s off, most of all where the measured one is near zero.", "At Y, Ga1, Ga2 and Ga3, a coarser mesh of k-points may change the gradient by up to a quarter, or by 0.04 × 10²¹ V/m² where it is small."]}, "run_times": {"this_property": ["r²SCAN single point with electric field gradients (12 atoms, 972 k-points): 34 s on 16 vCPUs (Intel Xeon).", "r²SCAN single point with electric field gradients on a coarser k-mesh as a check (12 atoms, 384 k-points): 95 s on 4 vCPUs (Intel Xeon).", "r²SCAN single point (12 atoms, 384 k-points): 20 s on 16 vCPUs (AMD EPYC).", "Together these used 21 vCPU-minutes."]}}